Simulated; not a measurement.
{"formula": "SeS", "space_group": "Fddd", "property": "surface energy and band edges", "of": {"face": "(1 3 3)", "termination": "SeS, with SeS at 0.31 Å and SeS at 2.09 Å beneath it as cut"}, "method": {"name": "r²SCAN+rVV10 on a slab, with HSE06 for the band edges that are marked so", "program": "dft", "known_error": "In our tests on ten faces, ionisation energies were on average 0.4 eV off in HSE06 and 0.8 in r²SCAN, and up to 1.1 and 1.7 too low (MgO), and seven faces' affinities 0.3 and 0.4 eV off on average, and up to 0.9 and 1.2; the surface energy is untested."}, "notes": ["Layers, chains or molecules can stay where the learned potential left them, with forces under the limit, so the outer atoms' moves are unsure.", "The cut breaks 5.9 Se–S (2.20 Å) bonds per nm², for the two new faces together.", "The slab is bare and stoichiometric. A learned potential (PET-OMat) chose its cut and starting positions, from which r²SCAN+rVV10 relaxed it, with its middle held. A reconstruction may have been missed.", "The remaining notes are on the crystal's structure and ground state.", "The gap in r²SCAN+rVV10 is typically 20 to 30% too narrow, by our tests."], "caution": "Some of these results are doubtful; see the notes after them.", "structure": {"origin_choice": 2, "cell": {"a": 5.032, "b": 11.801, "c": 19.114}, "sites": [["Se", "16g", 0.125, 0.125, 0.3066], ["S", "16f", 0.125, 0.2699, 0.125]], "relaxed_in": "r²SCAN+rVV10", "starting_structure": "a calculated one from the Alexandria database", "slab": {"atoms": 48, "thickness_A": 16.7, "surface_cell": {"a": 9.58, "b": 11.23, "gamma": 108.9}}}, "values": {"surface_energy_J_per_m2": 0.053, "ionisation_energy_eV": 5.17, "electron_affinity_eV": 3.87, "ionisation_energy_hse06_eV": 5.58, "electron_affinity_hse06_eV": 3.56, "gap_at_face_eV": 1.3, "tensile_surface_stress_averaged_over_directions_N_per_m": 0.1, "outer_atoms_move_out_from_slab_middle_A": {"S": -0.61, "Se": -0.37}}, "ground_state": {"method": "r²SCAN+rVV10", "program": "dft", "energy_above_hull_meV_per_atom": 134, "magnetic_order": "none"}, "notes_on_the_results": {"notes": ["Relaxing forms new S–S bonds of 2.09 Å.", "It moves S atoms by up to 2.7 Å, so the values are of a face that has rearranged, and may no longer end as it was cut.", "Another cut of this face gives 0.025 J/m².", "The remaining notes are on the crystal's structure and ground state.", "Another structure of this formula, one built by analogy with a form of TeSe, in space group P1, lies 92 meV per atom below the crystal."]}, "run_times": {"this_property": ["The learned potential PET-OMat, first guess at the structure, which DFT may not use (8 atoms): 10 s on 4 vCPUs (AMD EPYC).", "The learned potential PET-OMat, screening and relaxations of candidate slabs, 3 runs (at most 128 atoms): from 37 s (1 face) to 5.6 min (13 faces) on 16 vCPUs (AMD EPYC), summing to 7.0 min.", "r²SCAN+rVV10 relaxation in a fixed cell, 8 runs (cell with vacuum): from 13 s (16 atoms, 12 k-points, 5 steps) to 3.4 min (48 atoms, 4 k-points, 21 steps) on 16 vCPUs (Intel Xeon), summing to 9.6 min.", "r²SCAN+rVV10 single point, 9 runs (cell with vacuum): from 12 s (24 atoms, 16 k-points) to 47 s (48 atoms, 6 k-points) on 16 vCPUs (Intel Xeon), summing to 3.9 min.", "r²SCAN+rVV10 single point, 6 runs: from 8 s (8 atoms, 48 k-points) to 33 s (24 atoms, 6 k-points, cell with vacuum) on 4 vCPUs (Intel Xeon), summing to 1.7 min.", "r²SCAN+rVV10 single point with band energies, 4 runs (cell with vacuum): from 37 s (24 atoms, 16 k-points, bands at 29 k-points) to 80 s (48 atoms, 6 k-points, bands at 14 k-points) on 16 vCPUs (Intel Xeon), summing to 3.8 min.", "r²SCAN+rVV10 single point with band energies, 2 runs (8 atoms, bands at 1 k-point): 7 s (45 k-points) and 9 s (81 k-points) on 4 vCPUs (Intel Xeon).", "HSE06 single point with band energies (8 atoms, 81 k-points, bands at 4 k-points): 34 s on 16 vCPUs (Intel Xeon).", "HSE06 single point, 4 runs (cell with vacuum): from 21 s (16 atoms, 6 k-points) to 74 s (32 atoms, 4 k-points) on 16 vCPUs (Intel Xeon), summing to 3.4 min.", "Together these used 7.6 vCPU-hours.", "These runs were for 4 cuts of its faces together."]}}